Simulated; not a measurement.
{"formula": "HfMo2O8", "space_group": "P-31c", "property": "point defect", "of": {"defect": "Nb on Hf's site", "site": ["Hf", "4f", "1/3", "2/3", 0.0296]}, "method": {"name": "r²SCAN+rVV10 supercell at one k-point, searched from several starting structures in PBEsol, relaxed in VASP, given its energies by single points in our DFT code, corrected for its size, and set against HSE06's band edges", "program": "VASP 6.6.1 for the supercells' structures, with our DFT code for their energies, our DFT code for the band edges and the permittivity, and pydefect 0.10.1 for the correction", "known_error": "Twenty donors' levels were 0.15 eV from measured ones on average, but the seven deeper than 0.1 eV were 0.4 off and the worst 1.4; formation energies were 0.5 eV off for Schottky and Frenkel pairs, nearly all in halides, and a like calculation of neutral oxygen vacancies was 0.8 eV off. All those tests but the oxygen vacancies' had VASP's energies for the supercells, and not our DFT code's. The cells weren't relaxed again in our DFT code, which would usually change the energies only slightly. A capture's relaxation and emission peak are more sensitive to that."}, "notes": ["Charges from +1 to −1 were calculated, in a supercell of 66 atoms whose images lie 10.1 Å apart. There, at one mean-value k-point, away from Γ, VASP relaxed eleven defect structures with PBEsol, and then, with r²SCAN+rVV10, the best at each charge that the defect held. A relaxation stops, often at its first step in the second functional, once it is predicted to gain under 4 meV more in the first or 8 meV in the second, and that gain is counted. One that runs out of steps may have up to 50 meV left. The size correction (after Kumagai and Oba) uses a static permittivity of 7.2 to 13.3 by axis. Of two sites it is on the one that is lowest at a charge of +1, by 0.01 eV in PBEsol. Its other charges were started only there, and on another site its levels may differ.", "Where Nb has a partly filled d or f shell, its levels are less sure, since r²SCAN misplaces such a shell.", "The remaining notes are on the crystal's structure and ground state.", "A real form can lie above another if it is made at high pressure or temperature. DFT can also misrank two forms, as r²SCAN puts rutile above anatase, and hcp Co above bcc.", "In a wide-gap oxide of Ti, V, Nb, Ta, Mo or W, the gap in r²SCAN+rVV10 is typically 0 to 15% below the measured edge of absorption, by our tests."], "caution": "Some of these results are doubtful; see the notes after them.", "structure": {"cell": {"a": 10.069, "c": 11.401}, "sites": [["Hf", "2b", 0, 0, 0], ["Hf", "4f", "1/3", "2/3", 0.0296], ["Mo", "12i", 0.0166, 0.3429, 0.6529], ["O", "12i", 0.0052, 0.1693, 0.1047], ["O", "12i", 0.0514, 0.3643, 0.8001], ["O", "12i", 0.1634, 0.4966, 0.1307], ["O", "12i", 0.1618, 0.5008, 0.5721]], "relaxed_in": "r²SCAN+rVV10", "starting_structure": "a calculated one from the Materials Project"}, "values": {"host_band_gap_eV": 4.67, "stable_charges": [1, 0, -1], "transition_levels": [{"charges": "+1/0", "above_valence_band_eV": 3.67, "below_conduction_band_eV": 1.0}, {"charges": "0/-1", "above_valence_band_eV": 4.3, "below_conduction_band_eV": 0.37}], "formation_energy_with_fermi_level_at_valence_band_top_eV": {"+1": -2.7, "0": 0.97, "-1": 5.27}, "formation_energy_with_fermi_level_in_mid_gap_eV": -0.37, "growth_for_these_energies": {"favours_the_defect": "most", "chemical_potentials_from_elements_at_0_K_eV": {"Nb": -6.11, "Hf": -8.27}, "in_equilibrium_with": ["the phases into which the crystal would decompose, in its place", "solid HfO₂ from the Materials Project", "solid MoO₃", "solid Mo₈O₂₃ from the Materials Project", "solid Nb₂O₅ from the Materials Project"]}, "unpaired_electrons": {"+1": 0, "0": 1, "-1": 2}, "capture_of_a_carrier": {"charge_before": 0, "captures": "hole", "zero_phonon_line_eV": 3.67, "relaxation_energy_eV": 0.4, "mean_phonon_energy_meV": 108, "huang_rhys_factor": null, "classical_barrier_to_nonradiative_capture_eV": null, "emission_peak_if_radiative_eV": 3.26, "emission_width_at_300_K_eV": 0.5}}, "ground_state": {"method": "r²SCAN+rVV10", "program": "our DFT code", "energy_above_hull_meV_per_atom": 22, "magnetic_order": "none"}, "notes_on_the_results": {"notes": ["Aligned by the mean electrostatic potential, HSE06's valence-band top lies 0.67 eV below r²SCAN+rVV10's, and its conduction-band bottom 0.38 eV above r²SCAN+rVV10's, whose gap is 3.62 eV with the supercell's settings. These values leave out spin–orbit coupling, which narrows the ground state's gap by 0.07 eV. Unless it is said below, a deep level stays put while those edges move, so its depth changes by that edge's shift.", "The formation energies and levels are from single points in our DFT code with r²SCAN+rVV10, at the same k-point, on the structures that VASP relaxed: the perfect cell's and the defect's at charges of +1, 0 and −1. The elements' energies are our DFT code's too, as the chemical potentials are. The structures, the spins, the orbitals that decide which states count and the relaxation that follows a capture are VASP's. So are r²SCAN's own gap and band edges above, and the energy by which the perfect crystal traps a carrier, which therefore compares only roughly with the energies here.", "At a charge of +1, it has 6 O at 1.99 Å, where Hf had 6 O at 2.06 Å. At a charge of 0, with one unpaired electron and 45% of the atoms' spin on one Nb, it has 6 O at 2.02 Å, where Hf had 6 O at 2.06 Å. At a charge of −1, with two unpaired electrons and 42% of the atoms' spin on one Nb, it has 6 O at 2.04 Å, where Hf had 6 O at 2.06 Å.", "These energies put the crystal 19 meV per atom above its competing phases of other formulas, which is within the functional's error, so it is taken as level with them, which narrows the chemical potentials' range or fixes them.", "At a charge of 0 the defect can capture a hole from the valence-band top, which frees 3.67 eV. The atoms then move, by 0.9 amu^½ Å in mass-weighted distance, and give 0.40 eV to phonons, so the emission peaks at 3.26 eV. Of that relaxation, 0.27 eV is the correction for the cell's size, mostly for the ions' polarisation beyond it. The motion and its forces are only those within the cell. By the forces that set off that motion, the phonons' mean energy is 108 meV. That makes the band 0.49 eV wide at half its height in the cold, and 0.50 eV at 300 K. The classical barrier to capture and the Huang–Rhys factor are too sensitive to the small forces that were left on the initial structure to be given. Any error in HSE06's gap passes into these energies. Stiff modes rule the phonons' mean energy, so a Huang–Rhys factor made from it would be a lower bound. This isn't the light of a transition within Nb's own d or f shells, which wasn't calculated. The hole is taken from its band's edge, though by this method it first traps itself in this crystal, by 0.95 eV, which would lower the zero-phonon line by as much. In our tests in GaN, this method's emission peaks were 0.15 to 0.9 eV too low.", "O₂ is taken as no richer than at 1000 K and 1 bar, and all else is at 0 K. With the Fermi level less than 2.70 eV above the valence-band top its energy is below zero, so it would form until it had pushed the Fermi level back.", "The level (0/−1) lies inside r²SCAN's own conduction band, and would leave the gap if it moved with that edge to HSE06's. By this method, the last electron at a charge of −1 is bound hardly more deeply, if at all, than one that traps itself in the perfect crystal, which gains 0.38 eV with its self-interaction avoided. So it may belong or pass to the host, and that charge may not be stable. Each charge's spin was chosen at a k-point that splits degenerate levels, and in PBEsol unless another came close there, so a higher one may be the true one. Only the nearest neighbours are listed, so longer bonds may be left out. In such a compound of Mo, HSE06's gap may be too wide as well as too narrow, and the levels' depths err with it. The edges' error also passes into the formation energies of charged states, and of those with a shallow or localised carrier.", "The remaining notes are on the crystal's structure and ground state.", "The crystal lies 22 meV per atom above another structure of this formula, one from the Materials Project in space group C2/c."]}, "run_times": {"this_property": ["Our DFT code, r²SCAN single point (66 atoms, 12 k-points): 25 s on 4 vCPUs (AMD EPYC).", "Our DFT code, r²SCAN single point (66 atoms, 4×4×4 k-mesh): 26 s on 16 vCPUs (AMD EPYC).", "Our DFT code, r²SCAN single point with band energies, 3 runs (66 atoms): from 20 s (12 k-points, bands at 10 k-points) to 33 s (12 k-points, bands at 13 k-points) on 16 vCPUs (AMD EPYC), summing to 75 s.", "Our DFT code, HSE06 single point with band energies (66 atoms, 2×2×2 k-mesh, bands at 1 k-point): 5.0 min on 32 vCPUs (AMD EPYC).", "Our DFT code, r²SCAN DFPT Γ-point phonons, permittivity and Born charges with their ground state (66 atoms, 12 k-points, further k-points of its own for the field's response): 7.9 min on 16 vCPUs (AMD EPYC).", "pydefect, finite-size charge corrections, 13 runs: 2 to 3 s each on 4 vCPUs (AMD EPYC), summing to 34 s.", "Our DFT code, r²SCAN+rVV10 single point, 4 runs (66 atoms, 1 k-point): from 25 s (charged cell) to 40 s (spin-polarised, charged cell) on 4 vCPUs (Intel Xeon), summing to 2.2 min.", "Our DFT code, r²SCAN+rVV10 single point with band energies (66 atoms, 3×3×3 k-mesh, bands at 4 k-points): 76 s on 4 vCPUs (Intel Xeon).", "Its runs, timed or not, include those on the perfect crystal, and any on an element, but not those behind its hull of competing phases."]}}